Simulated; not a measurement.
{"formula": "Rb6AuBr3Cl2", "space_group": "C2/m", "property": "orbital make-up of the electronic states", "method": {"name": "r²SCAN+rVV10, with Löwdin's projections of the states", "program": "our DFT code", "known_error": "In our tests on 61 crystals, our DFT code and VASP agreed within 0.05 eV on a centre and 1 point on a share nine times in ten, but another choice of orbitals often changes a share by 10 to 60% of itself, and typically moves a centre by 0.1 eV, or by 0.3 for an early metal's d and 0.7 for a metal's p."}, "notes": ["Our DFT code projects the states on free atoms' orbitals, made orthogonal by Löwdin's method, and our own script averages over energy, so counts and shares are approximate.", "A shell's centre is the mean energy of the middle 80% of its filled states, over all its element's atoms, and its marks are the means around their 10% and 90% points. Its count includes its share of the bonds, so a formally empty shell has one too.", "Energies are from the valence-band top, and states are counted down to −12 eV, or −17 for Rb 4p, Br 4p and Cl 3p. A shell may have gaps between its marks, so its centre is a mean and needn't be a level. Weight in a distant band can pull a mark far out, and the centre too.", "The shares of the highest filled and the lowest empty state are means over any states that are degenerate with them. Those within 0.3 eV can differ, since a flatter band nearby can outweigh that state.", "These states are calculated without spin–orbit coupling, which would split Au 5d, Br 4p and Rb 4p.", "The remaining notes are on the crystal's structure and ground state.", "In our tests on compounds of Rh, Ir, Pd, Pt or Au with oxygen or a halogen, the gap in r²SCAN+rVV10 was typically 30 to 50% narrower than HSE06's, which may itself be too wide."], "caution": "Some of these results are doubtful; see the notes after them.", "values": {"filled_shells": {"Rb 4p": {"electrons_per_atom": 6.0, "centre_eV": -9.67, "lower_mark_eV": -9.8, "upper_mark_eV": -9.6}, "Au 5d": {"electrons_per_atom": 10.0, "centre_eV": -1.05, "lower_mark_eV": -1.2, "upper_mark_eV": -1.0}, "Br 4p": {"electrons_per_atom": 5.8, "centre_eV": -1.35, "lower_mark_eV": -1.7, "upper_mark_eV": -1.1}, "Cl 3p": {"electrons_per_atom": 5.8, "centre_eV": -1.78, "lower_mark_eV": -2.0, "upper_mark_eV": -1.5}}, "shares_within_0.3_eV_of_the_valence_band_top_percent": {"Br 4p": 7, "Cl 3p": 1, "Au 5d": 1, "the rest": 91}, "shares_within_0.3_eV_of_the_conduction_band_bottom_percent": {"Br 4p": 2, "Cl 3p": 1, "the rest": 97}, "shares_of_the_highest_filled_state_percent": {"Br 4p": 2, "Au 5d": 1, "Cl 3p": 1, "the rest": 96}, "shares_of_the_lowest_empty_state_percent": {"Br 4p": 1, "Cl 3p": 1, "the rest": 98}}, "structure": {"cell": {"a": 20.789, "b": 4.762, "c": 9.562, "beta": 103.18}, "sites": [["Rb", "4i", 0.1679, 0, 0.0929], ["Rb", "4i", 0.1693, 0, 0.5768], ["Rb", "4i", 0.4961, 0, 0.7462], ["Au", "2a", 0, 0, 0], ["Br", "2c", 0, 0, 0.5], ["Br", "4i", 0.335, 0, 0.1676], ["Cl", "4i", 0.3322, 0, 0.6647]], "relaxed_in": "r²SCAN+rVV10", "starting_structure": "a calculated one from the Alexandria database"}, "ground_state": {"method": "r²SCAN+rVV10", "program": "our DFT code", "energy_above_hull_meV_per_atom": 27, "magnetic_order": "none"}, "notes_on_the_results": {"notes": ["The highest energy at which Rb 4p holds most of the states is −9.53 eV, and the next band begins 7.45 eV above that.", "The rest of the states lies in shells that aren't named, such as most elements' outer s, or in no orbital, as between the atoms. At the valence-band top and conduction-band bottom it is so large that the named shells are a poor description. Most metals' empty p shells aren't projected on, so their neighbours' counts and shares take in part of that weight."]}, "run_times": {"this_property": ["Our DFT code, r²SCAN+rVV10 single point with density of states (12 atoms, 108 k-points, 864-point k-mesh for the density of states): 81 s on 16 vCPUs (Intel Xeon)."]}}